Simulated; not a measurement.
{"formula": "Cu2O(SO4)", "space_group": "C2/m", "property": "effective masses", "method": {"name": "r²SCAN without spin–orbit coupling or phonons, as the bare bands' conductivity masses, averaged over each edge's carriers at 300 K", "program": "The DFT code and BoltzTraP2 26.3.1"}, "notes": ["A carrier's mass is the harmonic mean over directions.", "The distance to the next band is the least at one k-point, among the states within 0.1 eV of the edge.", "The moments are held in their order, which a real crystal may have lost at 300 K. Another order, even of nearly the same energy, can halve or double a heavy mass.", "Values are capped at 50 mₑ. A heavier mass is only rough, and the interpolation's noise can make it far too light.", "The remaining notes are on the crystal's structure and ground state.", "r²SCAN can choose the wrong magnetic order, or give one to a crystal that really has none."], "caution": "Some of these results are doubtful; see the notes after them.", "structure": {"cell": {"a": 9.352, "b": 6.304, "c": 7.67, "beta": 122.57}, "sites": [["Cu", "4e", 0.25, 0.25, 0], ["Cu", "4i", 0.0723, 0, 0.2183], ["S", "4i", 0.4013, 0, 0.6842], ["O", "4i", 0.1505, 0, 0.0214], ["O", "4i", 0.2976, 0, 0.457], ["O", "4i", 0.3009, 0, 0.7778], ["O", "8j", 0.0137, 0.3076, 0.7495]], "relaxed_in": "r²SCAN", "starting_structure": "a measured one from the Crystallography Open Database"}, "values": {"electron_mass_mₑ": 13, "electron_masses_by_direction_mₑ": {"along b": 6.3, "at 19° from the normal to the bc plane": 14, "at 19° from c": "over 50"}, "electron_density_of_states_mass_mₑ": 12, "effective_density_of_conduction_states_at_300_K_per_cm3": 1.1e+21, "distance_to_the_next_conduction_band_of_its_spin_eV": 0.03, "hole_mass_mₑ": 27, "hole_masses_by_direction_mₑ": {"at 8° from a": 17, "at 8° from the normal to the ab plane": 37, "along b": 40}, "hole_density_of_states_mass_mₑ": 18, "effective_density_of_valence_states_at_300_K_per_cm3": 2e+21, "distance_to_the_next_valence_band_of_its_spin_eV": 0.0}, "ground_state": {"method": "r²SCAN", "program": "dft", "energy_above_hull_meV_per_atom": 17, "magnetic_order": "antiferromagnetic"}, "notes_on_the_results": {"notes": ["Electrons: 6.32 mₑ along b, 14.3 at 19° from the normal to the bc plane and 120 at 19° from c, with a harmonic mean of 12.7. Their density-of-states mass, with all bands and valleys, is 12.2 mₑ. At the edge's own wavevector, the next band of its spin lies 0.06 eV higher. Among the states within 0.1 eV of the edge, that vertical distance falls to about 0.03 eV.", "The gap of these bands, 1.10 eV, is well under HSE06's, 3.48, but HSE06 can overstate the gaps of such compounds, so either may be the nearer.", "The magnetic cell is twice as large as the crystal's primitive cell. That folds the bands, so the next band can be the same one, brought from another wavevector.", "The remaining notes are on the crystal's structure and ground state.", "In its magnetic order, a distortion shifts atoms by up to 0.02 Å, which is averaged out in the structure that is given.", "Without a U, the gap in r²SCAN of a compound with moments on an open d shell can be several times too narrow."], "on_the_method": {"known_error": "We have no test on magnets or on bands as narrow as its electrons' and holes', whose masses depend strongly on the functional, and whose real carriers often hop as small polarons."}}, "run_times": {"this_property": ["r²SCAN single point with band energies, 8 runs (32 atoms, 96 k-points, spin-polarised): from 66 s (bands at 48 k-points) to 7.8 min (bands at 292 k-points) on 16 vCPUs, summing to 30 min.", "BoltzTraP2, band interpolation and Boltzmann transport (32 atoms, 16 bands, 396 irreducible k-points): 6 s on 4 vCPUs (AMD EPYC).", "Together these used 8.0 vCPU-hours."]}}